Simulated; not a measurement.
{"formula": "BaCu4TiO(PO4)4", "space_group": "P42_12", "property": "electronic permittivity and Born charges", "method": {"name": "HSE06 perturbation theory, with the ions held, on the structure from r²SCAN, in its magnetic order", "program": "dft", "known_error": "In our tests of HSE06 on 15 magnetic insulators, beside four in which it gave no value or didn't finish, the electronic permittivity was typically 6% from the measured one, and no crystal's mean error was much over 10%, except in two compounds of Eu, whose values were 20 and 51% too high."}, "notes": ["The indices and the reflectance, at normal incidence, hold well below the gap and above the vibrations, and the polarisability is by Clausius and Mossotti's relation. A single permittivity is a mean over directions, and the single index and the reflectance follow from the mean electronic permittivity. The principal indices are listed lowest first, and the birefringence is their spread.", "Tensors have x along a and y in the plane of a and b, and a Born tensor is that of the atom at its site's listed position, with a row for each direction of the field. An element's sites are numbered in the structure's order.", "The structure's stability wasn't tested in HSE06.", "The remaining notes are on the crystal's structure and ground state.", "r²SCAN can choose the wrong magnetic order, or give one to a crystal that really has none."], "caution": "The crystal's structure or ground state is in some doubt; see the notes after the results.", "structure": {"cell": {"a": 9.604, "c": 7.147}, "sites": [["Ba", "2a", 0, 0, 0], ["Cu", "8g", 0.0133, 0.2684, 0.4033], ["Ti", "2c", 0, 0.5, 0.9801], ["P", "8g", 0.1912, 0.7201, 0.7389], ["O", "2c", 0, 0.5, 0.2175], ["O", "8g", 0.1091, 0.6645, 0.9065], ["O", "8g", 0.123, 0.8379, 0.2698], ["O", "8g", 0.1346, 0.6512, 0.5545], ["O", "8g", 0.1543, 0.182, 0.2463]], "relaxed_in": "r²SCAN", "starting_structure": "a measured one from the Crystallography Open Database"}, "values": {"electronic_permittivity": 3.15, "refractive_index": 1.77, "principal_refractive_indices": [1.769, 1.776, 1.776], "birefringence": 0.007, "reflectance_below_the_gap": 0.078, "electronic_polarisability_Å3_per_formula_unit": 32.8, "electronic_permittivity_tensor": [[3.15, 0, 0], [0, 3.15, 0], [0, 0, 3.13]], "born_charges_e": [{"site": "Ba", "mean": 2.85, "tensor": [[2.79, -0.14, 0], [-0.14, 2.79, 0], [0, 0, 2.98]]}, {"site": "Cu", "mean": 2.05, "tensor": [[2.75, 0.08, -0.05], [0.06, 1.54, 0.39], [0, 0.15, 1.87]]}, {"site": "Ti", "mean": 4.42, "tensor": [[4.4, 0.27, 0], [-0.27, 4.4, 0], [0, 0, 4.46]]}, {"site": "P", "mean": 3.86, "tensor": [[3.82, 0.41, -0.22], [0.53, 3.79, -0.3], [-0.05, 0.23, 3.97]]}, {"site": "O1", "mean": -2.01, "tensor": [[-1.18, -0.01, 0], [0.01, -1.18, 0], [0, 0, -3.67]]}, {"site": "O2", "mean": -1.99, "tensor": [[-1.92, -0.91, 0.88], [-0.88, -2.18, 0.9], [0.8, 0.73, -1.88]]}, {"site": "O3", "mean": -1.77, "tensor": [[-2.68, -0.02, 0.14], [-0.16, -1.28, 0.32], [0.01, 0.19, -1.34]]}, {"site": "O4", "mean": -1.75, "tensor": [[-1.5, 0.04, -0.44], [0.04, -1.49, -0.48], [-0.43, -0.55, -2.25]]}, {"site": "O5", "mean": -1.73, "tensor": [[-2.63, -0.05, 0.09], [0.09, -1.24, -0.26], [0, -0.09, -1.3]]}]}, "ground_state": {"method": "r²SCAN", "program": "dft", "energy_above_hull_meV_per_atom": 0, "magnetic_order": "antiferromagnetic"}, "notes_on_the_results": {"notes": ["The remaining notes are on the crystal's structure and ground state.", "Without a U, the gap in r²SCAN of a compound with moments on an open d shell can be several times too narrow."]}, "run_times": {"this_property": ["HSE06 single point (54 atoms, 8 k-points, spin-polarised): 75 s on 16 vCPUs (AMD EPYC).", "HSE06 DFPT permittivity and Born charges with their ground state (54 atoms, 8 k-points, further k-points of its own for the field's response, spin-polarised): 27 min on 32 vCPUs (Intel Xeon).", "Together these used 15 vCPU-hours."]}}